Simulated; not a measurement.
{"formula": "MgS", "space_group": "Pmmn", "property": "effective masses", "method": {"name": "r²SCAN without spin–orbit coupling or phonons, as the bare bands' conductivity masses, averaged over each edge's carriers at 300 K", "program": "The DFT code and BoltzTraP2 26.3.1", "known_error": "In our tests against HSE06 with spin–orbit coupling, r²SCAN's mean masses were 8% off for the electrons of 12 semiconductors and 13% off for the holes of nine, which were mostly too light."}, "notes": ["A carrier's mass is the harmonic mean over directions.", "The distance to the next band is the least at one k-point, among the states within 0.1 eV of the edge.", "The remaining notes are on the crystal's structure and ground state.", "The gap in r²SCAN is typically 20 to 30% too narrow, by our tests."], "structure": {"origin_choice": 2, "cell": {"a": 4.044, "b": 12.424, "c": 5.827}, "sites": [["Mg", "2a", 0.25, 0.25, 0.0772], ["Mg", "4e", 0.25, 0.599, 0.4273], ["S", "2b", 0.25, 0.75, 0.1599], ["S", "4e", 0.25, 0.0948, 0.3333]], "relaxed_in": "r²SCAN", "starting_structure": "a calculated one from the Alexandria database"}, "values": {"electron_mass_mₑ": 0.32, "electron_masses_by_direction_mₑ": {"along b": 0.3, "along a": 0.32, "along c": 0.33}, "electron_density_of_states_mass_mₑ": 0.31, "effective_density_of_conduction_states_at_300_K_per_cm3": 4.3e+18, "conduction_bottom_at": "Γ", "distance_to_the_next_conduction_band_eV": 0.45, "hole_mass_mₑ": 2.1, "hole_masses_by_direction_mₑ": {"along a": 0.86, "along c": 6.0, "along b": 13}, "hole_density_of_states_mass_mₑ": 5.2, "effective_density_of_valence_states_at_300_K_per_cm3": 3e+20, "valence_top_at": "Γ", "distance_to_the_next_valence_band_eV": 0.0}, "ground_state": {"method": "r²SCAN", "program": "dft", "energy_above_hull_meV_per_atom": 103, "magnetic_order": "none"}, "notes_on_the_results": {"notes": ["The remaining notes are on the crystal's structure and ground state.", "The crystal lies 103 meV per atom above another structure of this formula, a measured one (COD 9008672) in space group Fm-3m."]}, "run_times": {"this_property": ["r²SCAN single point with band energies, 3 runs (12 atoms, 32 k-points): from 7 s (bands at 1 k-point) to 15 s (bands at 38 k-points) on 4 vCPUs (AMD EPYC), summing to 31 s.", "r²SCAN single point with band energies, 4 runs (12 atoms, 32 k-points): from 9 s (bands at 253 k-points) to 18 s (bands at 184 k-points) on 16 vCPUs (AMD EPYC), summing to 54 s.", "BoltzTraP2, band interpolation and Boltzmann transport (12 atoms, 8 bands, 493 irreducible k-points): 17 s on 4 vCPUs (AMD EPYC).", "Together these used 18 vCPU-minutes."]}}